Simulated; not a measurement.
{"formula": "ZnWO4", "space_group": "P2/c", "property": "sound speeds, the Debye temperature, and rough estimates of the thermal conductivity", "method": {"name": "Christoffel's equation for sound, starting from the crystal as relaxed in r²SCAN+D3", "program": "dft", "run_in": "r²SCAN+D3", "by_quantity": ["Debye temperature, longitudinal speed of sound, transverse speed of sound: r²SCAN+D3, from the elastic constants"], "in_general": "The elastic constants, from strained cells in the ground state's own method, give the speeds and the Debye temperature. Cahill's model gives the conductivity of a glass, and Slack's formula a rough one for the crystal, with no scattering calculated and the anharmonicity guessed from Poisson's ratio. In our test on 51 measured crystals, with r²SCAN's elastic constants, Slack's was typically off by a factor of 2.6, either way. The ground state's own program gives the stresses. Our own scripts fit the elastic constants to them, and apply the published formulas."}, "structure": {"cell": {"a": 4.659, "b": 5.701, "c": 4.903, "beta": 90.48}, "sites": [["Zn", "2e", 0, 0.1786, 0.25], ["W", "2f", 0.5, 0.6832, 0.25], ["O", "4g", 0.2436, 0.1229, 0.5969], ["O", "4g", 0.2824, 0.3942, 0.064]], "relaxed_in": "r²SCAN+D3", "starting_structure": "a measured one from the Crystallography Open Database"}, "values": {"longitudinal_sound_speed_of_a_polycrystal_in_km/s": 5.54, "shear_sound_speed_of_a_polycrystal_in_km/s": 2.72, "Debye_mean_of_the_sound_speeds_in_km/s": 3.03, "highest_sound_speed_in_any_direction_in_km/s": 6.26, "lowest_sound_speed_in_any_direction_in_km/s": 1.92, "acoustic_impedance_of_a_polycrystal_in_MRayl": 44.3, "Debye_temperature_from_the_elastic_constants_in_K": 407, "least_lattice_thermal_conductivity_at_300_K_by_Cahill's_model_in_W/(m_K)": 1.08, "lattice_thermal_conductivity_at_300_K_by_Slack's_formula_in_W/(m_K)": 3.5}, "notes_on_the_results": {"notes": ["Sound, from the elastic constants by the DFT code's r²SCAN+D3: in a polycrystal 5.54 km/s lengthwise and 2.72 in shear, from a bulk modulus of 167 GPa, a shear modulus of 59.0 GPa and a density of 7.99 g/cm³. Its acoustic impedance is 44.3 MRayl.", "The three waves' speeds in km/s are 5.59, 3.07 and 1.96 along a; 5.33, 2.99 and 1.92 along b; 6.19, 3.08 and 2.97 along c. Over all directions they range from 1.92 to 6.26.", "Debye temperature: 407 K, from a mean speed of 3.03 km/s, which is over the single crystal's directions and weights the slowest waves most.", "Cahill's model gives 1.08 W/(m K) at 300 K for the conductivity that its lattice would have as a glass, which is roughly the least that it could have.", "Slack's formula gives 3.5 W/(m K) at 300 K, for 12 atoms in the primitive cell and a Grüneisen parameter of 2.07, which is only guessed from Poisson's ratio, 0.34. No scattering of phonons was calculated."]}, "run_times": {"this_calculation": ["r²SCAN+D3 relaxation in a fixed cell for the elastic constants, 9 runs (12 atoms, 144 k-points): from 10 s (3 steps) to 45 s (6 steps) on 16 vCPUs (Intel Xeon), summing to 4.2 min."]}}